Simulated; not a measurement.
{"formula": "K2CoF4", "space_group": "C2/m", "property": "electronic permittivity and Born charges", "method": {"name": "HSE06 perturbation theory, with the ions held, on the structure from r²SCAN+U (U = 2.3 eV on Co), in its magnetic order", "program": "dft", "known_error": "In our tests of HSE06 on 15 magnetic insulators, beside four in which it gave no value or didn't finish, the electronic permittivity was typically 6% from the measured one, and no crystal's mean error was much over 10%, except in two compounds of Eu, whose values were 20 and 51% too high."}, "notes": ["The indices and the reflectance, at normal incidence, hold well below the gap and above the vibrations, and the polarisability is by Clausius and Mossotti's relation. A single permittivity is a mean over directions, and the single index and the reflectance follow from the mean electronic permittivity. The principal indices are listed lowest first, and the birefringence is their spread.", "Tensors have x along a and y in the plane of a and b, and a Born tensor is that of the atom at its site's listed position, with a row for each direction of the field. An element's sites are numbered in the structure's order.", "The structure's stability wasn't tested in HSE06.", "The remaining notes are on the crystal's structure and ground state.", "In our tests on five chlorides and bromides, the gap in r²SCAN with a U was up to 1.5 eV too narrow. We have tested no fluoride, whose gap may be several eV too narrow.", "r²SCAN+U can choose the wrong magnetic order, or give one to a crystal that really has none.", "With a U, an order of the d orbitals can distort a crystal far more than it really does."], "values": {"electronic_permittivity": 2.07, "refractive_index": 1.44, "principal_refractive_indices": [1.433, 1.443, 1.443], "birefringence": 0.01, "reflectance_below_the_gap": 0.033, "electronic_polarisability_Å3_per_formula_unit": 6.78, "electronic_permittivity_tensor": [[2.08, 0, 0], [0, 2.08, 0], [0, 0, 2.05]], "born_charges_e": [{"site": "K", "mean": 1.17, "tensor": [[1.15, 0, 0], [0, 1.16, 0], [0, 0, 1.21]]}, {"site": "Co", "mean": 2.14, "tensor": [[2.24, 0, 0.03], [0, 2.15, 0], [0.03, 0, 2.01]]}, {"site": "F1", "mean": -1.13, "tensor": [[-1.3, -0.45, -0.01], [-0.43, -1.3, 0.02], [-0.02, 0.01, -0.77]]}, {"site": "F2", "mean": -1.12, "tensor": [[-0.97, 0, 0], [0, -0.93, 0], [0.01, 0, -1.45]]}]}, "structure": {"cell": {"a": 5.738, "b": 5.749, "c": 7.132, "beta": 113.69}, "sites": [["K", "4i", 0.3528, 0, 0.7103], ["Co", "2a", 0, 0, 0], ["F", "4e", 0.25, 0.25, 0], ["F", "4i", 0.1527, 0, 0.3111]], "relaxed_in": "r²SCAN+U (U = 2.3 eV on Co)", "starting_structure": "a calculated one from the Materials Project"}, "ground_state": {"method": "r²SCAN+U", "program": "dft", "energy_above_hull_meV_per_atom": 0, "magnetic_order": "antiferromagnetic"}, "notes_on_the_results": {"notes": ["The remaining notes are on the crystal's structure and ground state.", "The crystal's structure is within 0.1 Å of space group I4/mmm.", "The crystal's relaxation began in space group I4/mmm with 7 atoms in the primitive cell, and didn't keep that symmetry."]}, "run_times": {"this_property": ["HSE06 single point (14 atoms, 15 k-points, spin-polarised): 90 s on 16 vCPUs (AMD EPYC).", "HSE06 DFPT permittivity and Born charges with their ground state (14 atoms, 15 k-points, further k-points of its own for the field's response, spin-polarised): 98 s on 16 vCPUs (AMD EPYC).", "Together these used 50 vCPU-minutes."]}}